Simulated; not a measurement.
{"formula": "FeNi2Zn", "space_group": "I4/mmm", "property": "Bader charges", "method": {"name": "r²SCAN, with Bader's analysis of the density", "program": "our DFT code", "known_error": "In our tests on over 100 crystals, our DFT code's and VASP's mean charges of an element differed by 0.01 e in the median, and by about 0.3 e at most, in perchlorates, where our DFT code's match a calculation with all the electrons."}, "notes": ["A Bader charge is not an oxidation state: in a salt it's usually smaller, and in an alloy it also counts how the atoms share the space.", "Our own script averages the atoms' charges, and gives any maximum of the density on a bond between two like atoms of a non-metal or metalloid to those atoms.", "Electrons between the atoms, as in an electride, count as an atom's unless the density has a maximum there.", "The remaining notes are on the crystal's structure and ground state.", "r²SCAN puts the magnetic metals Cr, Fe and Co too low in energy beside many of their compounds, so one that has been made can seem unstable, most of all where that element is among its competing phases.", "r²SCAN can give a metal moments that are too large, or that the real one lacks, and can choose the wrong order."], "values": {"mean_charges_e": {"Fe": 0.43, "Ni": -0.3, "Zn": 0.17}, "mean_basin_volumes_Å3": {"Fe": 10.8, "Ni": 12.0, "Zn": 11.1}}, "structure": {"cell": {"a": 3.713, "c": 6.645}, "sites": [["Fe", "2a", 0, 0, 0], ["Ni", "4d", 0, 0.5, 0.25], ["Zn", "2b", 0, 0, 0.5]], "relaxed_in": "r²SCAN", "starting_structure": "a calculated one from the Alexandria database"}, "ground_state": {"method": "r²SCAN", "program": "our DFT code", "energy_above_hull_meV_per_atom": 13, "magnetic_order": "ferromagnetic"}, "run_times": {"this_property": ["Our DFT code, r²SCAN single point with Bader charges (4 atoms, 4,500 k-points, spin-polarised): 70 s on 4 vCPUs (AMD EPYC)."]}}